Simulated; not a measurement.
{"material": "amorphous SiO₂/largely crystalline HfO₂ with an oxide layer of 75% Ba and 25% La", "family": "dipole layers between amorphous silica and largely crystalline hafnia", "design": {"dopant": "Ba", "codopant": "La", "share": 25}, "added_cations_1e14_per_cm2": {"Ba": 5.44, "La": 1.81}, "method": "Learned potentials made this structure. NEP89 quenched the two films, and PET-MAD relaxed them, and then, with every mass set to 25 u, melted the middle of the stack at 5000 K, held it at 3200 K for 4.5 ps, cooled it to 1400 K in 9 ps and then to 100 K, and relaxed it. r²SCAN at 500 eV (PAW, Γ point, dipole correction) then relaxed it for up to 12 steps, towards 0.12 eV/Å. Atoms tagged 0 stayed where the potentials put them, and those tagged 2 moved as one body. The undoped stacks' and crystalline oxides' values were calculated beforehand in the DFT code, with the same PAW files. A threshold shift is the vacuum step of a blank, which is the same stack with a layer of HfO₂, less this stack's.", "check_against_measurements": "This method missed its check: for six elements, differences between mean shifts were 0.32 V off, where 0.25 was allowed and predicting no change gives 0.44. That supports a large change's direction, and not its size. The other quantities are unchecked. No measured shift was compared for Ba.", "limits": "There is no silicon channel, gate metal or fixed charge, and the layer was put at the interface by hand. The potentials have no explicit long-range electrostatics. PET-MAD's energies favour large dipoles more than r²SCAN's do, so it probably exaggerates differences between layers. The slab's free faces can set its gap. The melt's height is fixed by an assumed volume for each oxide, which the added thickness mostly repeats.", "note": "This is one small glass. Its step scatters from glass to glass by 0.6 to 1.2 V, depending on the layer, so only the mean of many is a prediction. A state's shares are as the DFT code divides it among the atoms, and another division would give other shares.", "zero_of_the_shifts": "The blank only adds HfO₂ to HfO₂, which should shift nothing, yet its vacuum step lies 0.26 ± 0.05 V from that of the stack with no layer, for an unknown cause. So the zero of these shifts is unsure by about that much, and those from the blank were mostly more negative than the measured ones.", "threshold_shift_of_all_cells_V": {"mean": -1.266, "standard_error": 0.076, "cells": 128, "mean_from_the_stack_with_no_layer": -1.001}, "r2SCAN": {"vacuum_step_hafnia_less_silica_eV": 1.321, "slab_gap_eV": 2.635, "highest_filled_state_shares": {"O": 0.96, "Si": 0.0, "Hf": 0.04, "Ba": 0.0, "La": 0.0}, "lowest_empty_state_shares": {"O": 0.68, "Si": 0.24, "Hf": 0.0, "Ba": 0.07, "La": 0.0}, "threshold_shift_V": -2.735, "largest_force_left_eV_per_angstrom": 0.072, "dopants": {"Ba": {"effective_coordination_number": 5.14, "oxygen_bond_angstrom": 2.692, "share_of_its_oxygens_on_Si": 0.56, "share_of_its_oxygens_on_Hf": 0.52}, "La": {"effective_coordination_number": 5.06, "oxygen_bond_angstrom": 2.412, "share_of_its_oxygens_on_Si": 0.27, "share_of_its_oxygens_on_Hf": 0.82}}, "Si_O_Si_bridges": 43, "oxygens_on_one_Si": 10, "O_O_bonds": 0}, "structure_from_the_learned_potentials": {"cell_angstrom": [10.5, 10.5, 30.0], "elements": "O O O O O Si Si O Si Si Si O Si Si O O O Si O Si Si O O Si Si Si O O O O O Si O O O O O O O O Si O O O Si O O O O O O O O Si O O O Si Si O Si Si Si O Si O Si O O O O O Hf O O O Hf O Hf O O O O O O O Hf O O O Hf Hf O O O O Hf O O O O O O Hf Hf O Hf O Hf O O Hf O O Hf Hf O O Hf O Hf O Hf O Hf O Hf O O Hf O Hf O O Hf O O O O O O O Hf Hf Ba O Ba Ba La Ba O O La O O O Ba Ba O O O", "tags": "10101100000011110010110100110001001100111010000101011100101101001011011021122222121211221221222121211111111222211122211221121112221212122121121111111111111111111", "positions_angstrom": [[8.501, 7.218, 12.142], [6.463, 9.793, 5.478], [2.525, 8.924, 13.978], [7.145, 3.904, 5.858], [8.234, 9.545, 13.748], [9.406, 0.773, 9.264], [5.062, 9.721, 6.316], [4.737, 3.018, 6.402], [2.286, 0.317, 6.395], [1.471, 7.931, 7.664], [6.609, 5.971, 8.751], [3.157, 4.156, 8.132], [2.755, 8.567, 12.428], [8.17, 5.761, 11.425], [1.457, 8.3, 9.211], [2.487, 6.958, 12.367], [5.326, 6.929, 8.376], [5.747, 4.28, 6.593], [1.318, 8.231, 16.109], [3.699, 2.698, 7.591], [0.631, 8.766, 10.483], [0.61, 5.065, 12.678], [3.79, 0.089, 5.759], [1.253, 6.074, 11.65], [8.681, 3.822, 6.426], [6.807, 9.943, 8.745], [10.083, 10.005, 10.135], [4.305, 8.707, 11.951], [4.597, 8.189, 6.206], [6.177, 4.528, 8.144], [0.676, 4.201, 8.77], [3.984, 2.016, 10.365], [8.748, 3.639, 8.046], [8.982, 10.395, 5.538], [1.67, 9.433, 11.565], [6.914, 6.054, 10.328], [1.889, 9.407, 7.107], [8.011, 6.479, 8.03], [9.783, 2.22, 10.002], [7.785, 0.66, 9.279], [2.141, 4.125, 9.422], [4.516, 2.015, 8.81], [4.081, 0.449, 10.747], [9.978, 0.842, 7.755], [9.97, 1.032, 6.139], [5.452, 10.163, 7.855], [8.366, 7.775, 5.716], [2.456, 2.705, 10.231], [2.732, 6.909, 7.412], [10.473, 8.204, 13.79], [0.962, 0.732, 5.531], [0.772, 0.121, 14.856], [4.668, 2.885, 11.574], [0.994, 9.051, 14.759], [9.45, 2.54, 5.779], [2.49, 1.681, 7.269], [5.588, 2.239, 14.111], [7.912, 9.303, 6.057], [5.245, 9.956, 11.342], [6.192, 9.338, 10.14], [9.066, 6.73, 6.77], [8.8, 8.026, 13.627], [4.341, 6.862, 7.067], [4.889, 5.607, 6.162], [4.278, 2.752, 13.28], [9.337, 5.275, 6.088], [9.695, 3.765, 9.347], [3.041, 1.729, 13.443], [0.046, 7.358, 7.1], [2.225, 5.356, 10.477], [9.209, 4.871, 10.449], [7.828, 9.237, 7.69], [9.593, 9.288, 22.982], [1.35, 5.308, 19.989], [5.027, 1.014, 19.066], [0.205, 0.539, 22.703], [6.924, 7.538, 24.073], [5.773, 2.288, 24.512], [4.333, 2.287, 22.993], [2.965, 9.28, 24.455], [9.643, 9.226, 20.857], [0.52, 5.789, 24.518], [4.83, 4.666, 18.145], [5.773, 5.792, 24.512], [4.364, 5.877, 20.844], [9.489, 2.486, 20.865], [6.925, 4.039, 24.078], [2.963, 5.783, 24.466], [1.952, 6.044, 17.596], [0.206, 4.037, 22.706], [9.59, 2.289, 22.985], [5.316, 7.598, 20.067], [2.928, 0.537, 22.508], [5.453, 4.037, 22.697], [2.964, 2.279, 24.471], [5.841, 7.424, 18.058], [9.591, 5.789, 22.981], [3.404, 7.483, 19.144], [0.521, 2.286, 24.522], [10.02, 10.438, 18.067], [3.29, 2.067, 17.133], [8.734, 2.134, 14.207], [6.867, 5.854, 20.103], [7.22, 0.855, 14.074], [0.024, 5.519, 18.184], [7.493, 4.857, 12.54], [0.934, 3.415, 20.433], [5.454, 7.535, 22.687], [4.336, 5.785, 22.992], [2.93, 7.525, 22.507], [8.212, 2.292, 24.45], [8.775, 7.395, 20.21], [7.837, 0.675, 19.316], [7.485, 3.691, 18.528], [1.673, 7.534, 24.092], [1.671, 4.034, 24.098], [8.181, 4.038, 22.494], [1.168, 1.368, 19.85], [3.262, 5.311, 19.286], [8.18, 0.543, 22.493], [6.922, 0.539, 24.076], [9.341, 5.554, 20.84], [1.821, 8.166, 18.142], [8.212, 9.289, 24.443], [3.036, 1.281, 18.906], [0.139, 7.581, 19.009], [9.758, 0.48, 19.905], [2.928, 4.026, 22.514], [0.522, 9.286, 24.52], [4.338, 9.285, 22.984], [10.491, 3.589, 18.698], [1.673, 0.535, 24.094], [2.575, 10.018, 18.03], [0.209, 7.539, 22.698], [7.677, 3.903, 20.49], [5.773, 9.288, 24.506], [8.213, 5.792, 24.445], [7.16, 8.618, 19.999], [8.183, 7.536, 22.491], [6.598, 0.526, 15.909], [6.418, 2.42, 20.94], [5.451, 0.539, 22.691], [6.307, 0.446, 20.515], [6.695, 5.636, 17.954], [3.816, 0.194, 15.517], [6.75, 4.642, 16.169], [0.6, 1.702, 12.705], [1.978, 5.587, 15.065], [5.797, 2.63, 17.28], [0.083, 1.908, 16.702], [6.063, 0.119, 12.508], [0.281, 7.275, 11.058], [8.439, 4.692, 14.759], [10.321, 4.82, 16.251], [3.882, 4.26, 13.7], [2.891, 3.242, 19.732], [4.971, 5.738, 12.1], [7.85, 9.13, 17.262], [4.836, 9.4, 20.868], [8.272, 7.074, 14.792], [8.614, 6.46, 18.187]]}, "structure_after_r2SCAN": {"cell_angstrom": [10.5, 10.5, 30.0], "elements": "O O O O O Si Si O Si Si Si O Si Si O O O Si O Si Si O O Si Si Si O O O O O Si O O O O O O O O Si O O O Si O O O O O O O O Si O O O Si Si O Si Si Si O Si O Si O O O O O Hf O O O Hf O Hf O O O O O O O Hf O O O Hf Hf O O O O Hf O O O O O O Hf Hf O Hf O Hf O O Hf O O Hf Hf O O Hf O Hf O Hf O Hf O Hf O O Hf O Hf O O Hf O O O O O O O Hf Hf Ba O Ba Ba La Ba O O La O O O Ba Ba O O O", "tags": "10101100000011110010110100110001001100111010000101011100101101001011011021122222121211221221222121211111111222211122211221121112221212122121121111111111111111111", "positions_angstrom": [[8.478, 7.123, 12.052], [6.463, 9.793, 5.478], [2.505, 8.741, 13.95], [7.145, 3.904, 5.858], [8.227, 9.433, 13.579], [9.406, 0.751, 9.268], [5.062, 9.721, 6.316], [4.737, 3.018, 6.402], [2.286, 0.317, 6.395], [1.471, 7.931, 7.664], [6.609, 5.971, 8.751], [3.157, 4.156, 8.132], [2.737, 8.463, 12.393], [8.132, 5.674, 11.385], [1.469, 8.313, 9.198], [2.466, 6.863, 12.307], [5.326, 6.929, 8.376], [5.747, 4.28, 6.593], [1.213, 7.944, 15.99], [3.699, 2.698, 7.591], [0.61, 8.713, 10.472], [0.561, 4.97, 12.569], [3.79, 0.089, 5.759], [1.231, 6.004, 11.597], [8.681, 3.822, 6.426], [6.807, 9.943, 8.745], [10.068, 9.967, 10.111], [4.272, 8.616, 11.886], [4.597, 8.189, 6.206], [6.177, 4.528, 8.144], [0.676, 4.201, 8.77], [3.952, 1.928, 10.352], [8.748, 3.639, 8.046], [8.982, 10.395, 5.538], [1.642, 9.355, 11.563], [6.865, 6.006, 10.321], [1.889, 9.407, 7.107], [8.011, 6.479, 8.03], [9.791, 2.195, 9.987], [7.781, 0.659, 9.271], [2.142, 4.078, 9.418], [4.516, 2.015, 8.81], [4.035, 0.337, 10.627], [9.978, 0.842, 7.755], [9.97, 1.032, 6.139], [5.452, 10.163, 7.855], [8.366, 7.775, 5.716], [2.439, 2.642, 10.185], [2.732, 6.909, 7.412], [10.44, 8.042, 13.66], [0.962, 0.732, 5.531], [0.712, -0.105, 14.765], [4.656, 2.732, 11.574], [0.946, 8.831, 14.688], [9.45, 2.54, 5.779], [2.49, 1.681, 7.269], [5.516, 2.053, 14.122], [7.912, 9.303, 6.057], [5.192, 9.865, 11.271], [6.189, 9.273, 10.089], [9.066, 6.73, 6.77], [8.77, 7.909, 13.529], [4.341, 6.862, 7.067], [4.889, 5.607, 6.162], [4.218, 2.54, 13.266], [9.337, 5.275, 6.088], [9.705, 3.738, 9.34], [3.004, 1.49, 13.347], [0.046, 7.358, 7.1], [2.244, 5.31, 10.446], [9.178, 4.84, 10.394], [7.828, 9.237, 7.69], [9.466, 8.904, 22.74], [1.264, 4.974, 19.835], [4.939, 0.705, 18.826], [0.079, 0.154, 22.46], [6.798, 7.153, 23.831], [5.647, 1.904, 24.27], [4.207, 1.902, 22.75], [2.838, 8.895, 24.212], [9.518, 8.86, 20.64], [0.394, 5.404, 24.276], [4.707, 4.378, 17.89], [5.647, 5.407, 24.27], [4.281, 5.5, 20.615], [9.38, 2.121, 20.628], [6.799, 3.654, 23.836], [2.837, 5.398, 24.224], [1.829, 5.767, 17.46], [0.08, 3.652, 22.463], [9.464, 1.904, 22.742], [5.197, 7.26, 19.882], [2.801, 0.152, 22.265], [5.327, 3.652, 22.454], [2.838, 1.894, 24.229], [5.73, 7.126, 17.854], [9.465, 5.404, 22.739], [3.298, 7.158, 18.973], [0.395, 1.901, 24.28], [10.026, 10.038, 17.914], [3.091, 1.767, 16.964], [8.702, 1.973, 14.138], [6.776, 5.494, 19.883], [7.185, 0.698, 13.998], [-0.083, 5.214, 18.078], [7.465, 4.727, 12.46], [0.848, 3.087, 20.281], [5.328, 7.15, 22.444], [4.21, 5.4, 22.749], [2.804, 7.14, 22.264], [8.086, 1.908, 24.208], [8.644, 7.042, 20.035], [7.777, 0.274, 19.105], [7.357, 3.36, 18.266], [1.547, 7.149, 23.849], [1.545, 3.649, 23.856], [8.055, 3.654, 22.251], [1.085, 1.044, 19.684], [3.156, 4.972, 19.092], [8.054, 0.158, 22.251], [6.795, 0.154, 23.833], [9.248, 5.156, 20.566], [1.701, 7.875, 18.038], [8.086, 8.904, 24.2], [2.939, 0.965, 18.743], [0.02, 7.238, 18.878], [9.688, 0.116, 19.732], [2.802, 3.642, 22.272], [0.396, 8.902, 24.277], [4.212, 8.9, 22.742], [10.388, 3.278, 18.542], [1.547, 0.15, 23.851], [2.524, 9.694, 17.853], [0.083, 7.154, 22.455], [7.614, 3.53, 20.242], [5.647, 8.904, 24.263], [8.087, 5.408, 24.203], [7.045, 8.264, 19.801], [8.057, 7.152, 22.248], [6.591, 0.253, 15.782], [6.35, 2.052, 20.692], [5.325, 0.154, 22.448], [6.218, 0.086, 20.287], [6.577, 5.351, 17.767], [3.794, -0.112, 15.504], [6.652, 4.447, 15.934], [0.525, 1.49, 12.732], [1.928, 5.356, 15.014], [5.663, 2.374, 17.06], [0.012, 1.631, 16.619], [6.02, 0.047, 12.408], [0.265, 7.2, 10.967], [8.433, 4.525, 14.688], [10.28, 4.519, 16.104], [3.802, 4.047, 13.67], [2.803, 2.923, 19.536], [4.982, 5.58, 12.234], [7.829, 8.8, 17.115], [4.714, 9.063, 20.625], [8.217, 6.97, 14.688], [8.509, 6.134, 17.96]]}, "run_times": ["melt and quench of 2 cells with the learned potential PET-MAD, 64 runs (161 atoms): 2,527 to 5,559 s each on 4 vCPUs (AMD EPYC, Intel Xeon).", "r²SCAN relaxation, 128 runs (161 atoms): 138 to 1,475 s each on 16 vCPUs (AMD EPYC, Intel Xeon).", "HSE06 single point, 4 runs (161 atoms): 414 to 770 s each on 16 vCPUs (AMD EPYC, Intel Xeon)."]}